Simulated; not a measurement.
{"formula": "Na4Ga3Si3O12Cl", "space_group": "P-43n", "property": "electric field gradients and quadrupole couplings", "method": {"name": "r²SCAN", "program": "dft", "known_error": "In our tests on 74 crystals, 83 quadrupole couplings of various elements lay typically 10% from the measured ones, and within 25% four times in five, though small ones can be far off."}, "notes": ["The gradients are for atoms at rest. Vzz is the tensor's principal value of largest size. A coupling is the size of eQVzz/h, for the isotope's tabulated quadrupole moment Q (Stone, IAEA, INDC(NDS)-0833, 2021).", "The remaining notes are on the crystal's structure and ground state.", "The gap in r²SCAN is typically 20 to 30% too narrow, by our tests."], "values": {"sites": {"Na": {"Vzz_1e21_V_per_m2": -0.117, "asymmetry": 0.0, "isotope": "23Na", "quadrupole_coupling_size_MHz": 0.295, "highest_NQR_line_MHz": 0.147}, "Ga": {"Vzz_1e21_V_per_m2": -1.12, "asymmetry": 0.0, "Vzz_axis": "along ⟨100⟩", "isotope": "69Ga", "quadrupole_coupling_size_MHz": 4.63, "highest_NQR_line_MHz": 2.31}, "Si": {"Vzz_1e21_V_per_m2": 0.28, "asymmetry": 0.0}, "O": {"Vzz_1e21_V_per_m2": 7.72, "asymmetry": 0.44, "isotope": "17O", "quadrupole_coupling_size_MHz": 4.78, "highest_NQR_line_MHz": 1.38}, "Cl": {"Vzz_1e21_V_per_m2": 0.0}}}, "structure": {"cell": {"a": 8.942}, "sites": [["Na", "8e", 0.1731, 0.1731, 0.1731], ["Ga", "6c", 0.25, 0.5, 0], ["Si", "6d", 0.25, 0, 0.5], ["O", "24i", 0.0738, 0.3663, 0.6507], ["Cl", "2a", 0, 0, 0]], "relaxed_in": "r²SCAN", "starting_structure": "a calculated one from the Materials Project"}, "ground_state": {"method": "r²SCAN", "program": "dft", "energy_above_hull_meV_per_atom": 0, "magnetic_order": "none"}, "notes_on_the_results": {"notes": ["Among the atoms of Ga, Vzz lies along 3 different directions.", "By Löwdin's projections, Ga's p orbital along the axis of Vzz holds 0.41 electrons, and the two across it 0.41 each on average. These counts move charge from anions to cations, so they compare only between sites with like neighbours, and to about 0.03 electron. In our tests an imbalance of under 0.2 electron followed the gradient poorly."]}, "run_times": {"this_property": ["r²SCAN single point with electric field gradients (46 atoms, 54 k-points): 14 s on 16 vCPUs (AMD EPYC).", "r²SCAN single point (46 atoms, 54 k-points): 26 s on 16 vCPUs (AMD EPYC).", "Together these used 11 vCPU-minutes."]}}